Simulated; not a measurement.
{"formula": "MnSbSe3", "space_group": "Pnma", "property": "magnetic moments under pressure", "method": {"name": "r²SCAN+rVV10, from cells of slightly less and more volume with the shape and atoms relaxed, at 0 K", "program": "dft", "known_error": "In our tests of r²SCAN on three strongly magnetic metals, the net moment's fall with pressure was within 12% of the measured one in two of them, but three times too small in YFe₂, and in 29 crystals whose d ln m/d ln V was 1 or more, another meta-GGA found no magnetic order in half, and typically differed by a factor of two in the rest."}, "notes": ["Its molecules, chains or layers are only weakly bound to one another, so the modulus, and any slope per GPa, is rough.", "The values leave out spin–orbit coupling.", "The remaining notes are on the crystal's structure and ground state.", "Without a U, r²SCAN+rVV10 can turn an insulating sulfide or selenide with moments into a metal, as r²SCAN did GaV₄S₈ in our tests, though most such metals had no gap in HSE06 either.", "r²SCAN+rVV10 can give a metal moments that are too large, or that the real one lacks, and can choose the wrong order."], "structure": {"cell": {"a": 9.277, "b": 3.869, "c": 13.277}, "sites": [["Mn", "4c", 0.1527, 0.25, 0.0433], ["Sb", "4c", 0.0258, 0.25, 0.6497], ["Se", "4c", 0.1684, 0.25, 0.4759], ["Se", "4c", 0.2897, 0.25, 0.209], ["Se", "4c", 0.5007, 0.25, 0.6111]], "relaxed_in": "r²SCAN+rVV10", "starting_structure": "a calculated one from the Alexandria database"}, "values": {"log_moment_slope_with_log_volume": 0.24, "hydrostatic_bulk_modulus_GPa": 38.6}, "ground_state": {"method": "r²SCAN+rVV10", "program": "dft", "energy_above_hull_meV_per_atom": 9, "magnetic_order": "ferromagnetic"}, "notes_on_the_results": {"notes": ["With 2% less and more volume (steps of 0.02 in ln V), and the shape and atoms relaxed, in the same magnetic order, the pressure changes by +0.83 and −0.71 GPa, which is a bulk modulus of 38.6 GPa. Each 1% of volume changes a by 0.40%, b by 0.23% and c by 0.38%.", "The integral of the spin density's size, which is 0.92 μB per atom, changes by −0.51% when squeezed and by +0.46% when stretched, so d ln m/d ln V is 0.24. The net moment doesn't change."]}, "run_times": {"this_property": ["r²SCAN+rVV10 relaxation in a fixed cell, 8 runs (20 atoms, 192 k-points, spin-polarised): from 71 s (3 steps) to 3.3 min (5 steps) on 16 vCPUs (Intel Xeon), summing to 18 min."]}}